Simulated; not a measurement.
{"formula": "LiP", "space_group": "P2_1/c", "property": "infrared spectrum", "method": {"name": "r²SCAN, from the harmonic vibrations at Γ and the Born charges", "program": "dft", "known_error": "In our tests of r²SCAN on 200 measured infrared and Raman lines of 41 crystals, half of the frequencies were within 1.6% and nine in ten within 7%, soft ones worst, but no intensity was compared with a measurement."}, "notes": ["By symmetry, the optical modes are 12Ag + 12Bg, seen in Raman spectra alone; and 11Au + 10Bu, seen in infrared spectra alone.", "Only a few kinds of bond are examined in naming a mode's motion, so it may also stretch others.", "The lines are at their harmonic, transverse frequencies. Stability away from Γ wasn't calculated. Intensities are areas, averaged over directions and for a mole of the formula as it's written. A relative one has the largest as 100, and is null where symmetry forbids the line. Brackets give the direction of the field that is absorbed. Only the main shares of the kinetic energy are given.", "The remaining notes are on the crystal's structure and ground state.", "The gap in r²SCAN is typically 20 to 30% too narrow, by our tests."], "caution": "Some of these results are doubtful; see the notes after them.", "structure": {"cell": {"a": 5.602, "b": 4.948, "c": 10.236, "beta": 117.98}, "sites": [["Li", "4e", 0.2159, 0.1132, 0.329], ["Li", "4e", 0.2266, 0.6587, 0.5308], ["P", "4e", 0.3059, 0.157, 0.6127], ["P", "4e", 0.3167, 0.6057, 0.2923]], "relaxed_in": "r²SCAN", "starting_structure": "a measured one from the Crystallography Open Database"}, "values": {"infrared_active_lines": 21, "strongest_line_cm-1": 224, "its_intensity_km_per_mol": 172, "total_intensity_km_per_mol": 815, "highest_polar_longitudinal_frequency_cm-1": 432, "lines": [{"frequency_cm-1": 87, "symmetry": "Ag", "relative_intensity": null, "raman_active": true, "kinetic_energy": "P 81%, Li 19%"}, {"frequency_cm-1": 99, "symmetry": "Bg", "relative_intensity": null, "raman_active": true, "kinetic_energy": "P 88%"}, {"frequency_cm-1": 109, "symmetry": "Au (∥ b)", "relative_intensity": 0, "raman_active": false, "kinetic_energy": "P 95%"}, {"frequency_cm-1": 146, "symmetry": "Ag", "relative_intensity": null, "raman_active": true, "kinetic_energy": "P 93%"}, {"frequency_cm-1": 148, "symmetry": "Bg", "relative_intensity": null, "raman_active": true, "kinetic_energy": "P 95%"}, {"frequency_cm-1": 151, "symmetry": "Au (∥ b)", "relative_intensity": 0, "raman_active": false, "kinetic_energy": "Li 58%, P 42%"}, {"frequency_cm-1": 171, "symmetry": "Bg", "relative_intensity": null, "raman_active": true, "kinetic_energy": "Li 53%, P 47%"}, {"frequency_cm-1": 171, "symmetry": "Ag", "relative_intensity": null, "raman_active": true, "kinetic_energy": "Li 61%, P 39%"}, {"frequency_cm-1": 184, "symmetry": "Bu (⊥ b)", "relative_intensity": 7, "raman_active": false, "kinetic_energy": "P 58%, Li 42%"}, {"frequency_cm-1": 187, "symmetry": "Bu (⊥ b)", "relative_intensity": 30, "raman_active": false, "kinetic_energy": "P 51%, Li 49%"}, {"frequency_cm-1": 189, "symmetry": "Ag", "relative_intensity": null, "raman_active": true, "kinetic_energy": "P 74%, Li 26%"}, {"frequency_cm-1": 201, "symmetry": "Bu (⊥ b)", "relative_intensity": 85, "raman_active": false, "kinetic_energy": "Li 78%, P 22%"}, {"frequency_cm-1": 204, "symmetry": "Bg", "relative_intensity": null, "raman_active": true, "kinetic_energy": "P 54%, Li 46%"}, {"frequency_cm-1": 204, "symmetry": "Au (∥ b)", "relative_intensity": 0, "raman_active": false, "kinetic_energy": "Li 60%, P 40%"}, {"frequency_cm-1": 221, "symmetry": "Ag", "relative_intensity": null, "raman_active": true, "kinetic_energy": "Li 93%"}, {"frequency_cm-1": 222, "symmetry": "Au (∥ b)", "relative_intensity": 0, "raman_active": false, "kinetic_energy": "Li 93%"}, {"frequency_cm-1": 224, "symmetry": "Bu (⊥ b)", "relative_intensity": 100, "raman_active": false, "kinetic_energy": "Li 68%, P 32%"}, {"frequency_cm-1": 230, "symmetry": "Bg", "relative_intensity": null, "raman_active": true, "kinetic_energy": "Li 79%, P 21%"}, {"frequency_cm-1": 243, "symmetry": "Ag", "relative_intensity": null, "raman_active": true, "kinetic_energy": "Li 94%"}, {"frequency_cm-1": 245, "symmetry": "Au (∥ b)", "relative_intensity": 5, "raman_active": false, "kinetic_energy": "Li 59%, P 41%"}, {"frequency_cm-1": 246, "symmetry": "Bg", "relative_intensity": null, "raman_active": true, "kinetic_energy": "Li 83%, P 17%"}, {"frequency_cm-1": 259, "symmetry": "Bu (⊥ b)", "relative_intensity": 28, "raman_active": false, "kinetic_energy": "Li 94%"}, {"frequency_cm-1": 265, "symmetry": "Bg", "relative_intensity": null, "raman_active": true, "kinetic_energy": "Li 82%, P 18%"}, {"frequency_cm-1": 274, "symmetry": "Ag", "relative_intensity": null, "raman_active": true, "kinetic_energy": "Li 82%, P 18%"}, {"frequency_cm-1": 283, "symmetry": "Au (∥ b)", "relative_intensity": 1, "raman_active": false, "kinetic_energy": "P 65%, Li 35%"}, {"frequency_cm-1": 285, "symmetry": "Bu (⊥ b)", "relative_intensity": 43, "raman_active": false, "kinetic_energy": "Li 83%, P 17%"}, {"frequency_cm-1": 290, "symmetry": "Ag", "relative_intensity": null, "raman_active": true, "kinetic_energy": "P 73%, Li 27%"}, {"frequency_cm-1": 303, "symmetry": "Au (∥ b)", "relative_intensity": 11, "raman_active": false, "kinetic_energy": "Li 94%"}, {"frequency_cm-1": 308, "symmetry": "Bg", "relative_intensity": null, "raman_active": true, "kinetic_energy": "Li 75%, P 25%"}, {"frequency_cm-1": 336, "symmetry": "Au (∥ b)", "relative_intensity": 91, "raman_active": false, "kinetic_energy": "Li 84%, P 16%"}, {"frequency_cm-1": 340, "symmetry": "Ag", "relative_intensity": null, "raman_active": true, "kinetic_energy": "Li 84%, P 16%"}, {"frequency_cm-1": 344, "symmetry": "Bu (⊥ b)", "relative_intensity": 2, "raman_active": false, "kinetic_energy": "Li 64%, P 36%"}, {"frequency_cm-1": 352, "symmetry": "Au (∥ b)", "relative_intensity": 57, "raman_active": false, "kinetic_energy": "Li 69%, P 31%"}, {"frequency_cm-1": 357, "symmetry": "Bg", "relative_intensity": null, "raman_active": true, "kinetic_energy": "Li 71%, P 29%"}, {"frequency_cm-1": 373, "symmetry": "Ag", "relative_intensity": null, "raman_active": true, "kinetic_energy": "Li 91%"}, {"frequency_cm-1": 375, "symmetry": "Bu (⊥ b)", "relative_intensity": 2, "raman_active": false, "kinetic_energy": "Li 65%, P 35%"}, {"frequency_cm-1": 378, "symmetry": "Bg", "relative_intensity": null, "raman_active": true, "kinetic_energy": "Li 69%, P 31%"}, {"frequency_cm-1": 386, "symmetry": "Au (∥ b)", "relative_intensity": 2, "raman_active": false, "kinetic_energy": "P 80%, Li 20%", "motion": "stretches P–P"}, {"frequency_cm-1": 392, "symmetry": "Ag", "relative_intensity": null, "raman_active": true, "kinetic_energy": "P 90%", "motion": "stretches P–P"}, {"frequency_cm-1": 412, "symmetry": "Ag", "relative_intensity": null, "raman_active": true, "kinetic_energy": "P 92%", "motion": "stretches P–P"}, {"frequency_cm-1": 412, "symmetry": "Au (∥ b)", "relative_intensity": 0, "raman_active": false, "kinetic_energy": "P 95%", "motion": "stretches P–P"}, {"frequency_cm-1": 414, "symmetry": "Bu (⊥ b)", "relative_intensity": 3, "raman_active": false, "kinetic_energy": "P 89%", "motion": "stretches P–P"}, {"frequency_cm-1": 414, "symmetry": "Bg", "relative_intensity": null, "raman_active": true, "kinetic_energy": "P 85%", "motion": "stretches P–P"}, {"frequency_cm-1": 427, "symmetry": "Bu (⊥ b)", "relative_intensity": 7, "raman_active": false, "kinetic_energy": "P 90%", "motion": "stretches P–P"}, {"frequency_cm-1": 428, "symmetry": "Bg", "relative_intensity": null, "raman_active": true, "kinetic_energy": "P 89%", "motion": "stretches P–P"}]}, "ground_state": {"method": "r²SCAN", "program": "dft", "energy_above_hull_meV_per_atom": 0, "magnetic_order": "none"}, "notes_on_the_results": {"notes": ["The second strongest line, at 336 cm⁻¹, is 91% as strong as the strongest, so a small error could make them change places.", "The Born charges, as means over directions and each element's atoms, are 1.23 for Li and −1.23 for P. A line's dipole needn't follow from the mean Born charges, since their principal values run from 0.90 to 1.46 for Li and from −1.69 to −0.72 for P."]}, "run_times": {"this_property": ["r²SCAN DFPT Γ-point phonons, permittivity and Born charges with their ground state (16 atoms, 100 k-points, further k-points of its own for the field's response): 36 s on 16 vCPUs (AMD EPYC)."]}}